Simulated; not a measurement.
{"formula": "Cs3ICl2", "space_group": "P-3m1", "property": "relaxed structure and formation energy", "method": {"name": "r²SCAN+rVV10", "program": "dft"}, "notes": ["A learned potential took the relaxation's first steps, and DFT finished it. No distortion of lower symmetry was looked for, except any that an order of spins or orbitals brings, so the crystal may be unstable against one.", "The values with spin–orbit coupling rest on a further run, with no atom moved. All the others leave it out.", "The hull is built from a list of measured and predicted phases of these elements, in the same method. Most of those were relaxed by a learned potential and then loosely by DFT, which in a few left the potential's cell as it was.", "A label such as Cs1 counts that element's sites, in the structure's order.", "The formation energy is relative to bcc Cs, solid I₂ and Cl₂ molecules.", "Our list of phases has no other structure of this formula, so none was compared.", "The gap of a halide in r²SCAN+rVV10 is typically 25 to 35% too narrow, by our tests.", "With spin–orbit coupling a gap in r²SCAN+rVV10 is usually too narrow, so it needn't be nearer the real one than the gap without."], "structure": {"cell": {"a": 5.068, "c": 12.377}, "sites": [["Cs", "1a", 0, 0, 0], ["Cs", "2d", "1/3", "2/3", 0.3056], ["I", "1b", 0, 0, 0.5], ["Cl", "2d", "1/3", "2/3", 0.8474]], "relaxed_in": "r²SCAN+rVV10", "before_relaxation": {"source": "a calculated one from the Open Quantum Materials Database", "space_group": "P-3m1", "cell": {"a": 5.121, "c": 12.761}, "sites": [["Cs", "1a", 0, 0, 0], ["Cs", "2d", "1/3", "2/3", 0.3097], ["I", "1b", 0, 0, 0.5], ["Cl", "2d", "1/3", "2/3", 0.8444]]}}, "values": {"formation_energy_eV_per_atom": -2.114, "energy_above_hull_meV_per_atom": 48, "cohesive_energy_eV_per_atom": 3.18, "band_gap_eV": 4.39, "gap_is_direct": true, "least_direct_gap_eV": 4.39, "density_g_per_cm3": 3.6, "volume_Å3_per_atom": 45.88, "magnetic_order": "none", "formation_energy_with_spin_orbit_eV_per_atom": -2.11, "band_gap_with_spin_orbit_eV": 4.09, "least_direct_gap_with_spin_orbit_eV": 4.09, "dimensions_of_bonding": 3, "is_polar": false, "nearest_neighbours_Å": {"Cs–Cl": 3.48, "Cs–I": 3.79}, "neighbours": {"Cs1": "6 Cl at 3.48 Å [CsCl₆ octahedron, angles 87 to 93°]", "Cs2": "3 Cl at 3.49 Å and 3 I at 3.79 Å [CsCl₃I₃ octahedron, angles 84 to 93°]", "I": "6 Cs at 3.79 Å", "Cl": "6 Cs (3 at 3.48 and 3 at 3.49 Å)"}, "lowest_mixture_of_other_formulas": [{"formula": "CsCl", "space_group": "Pm-3m", "share_of_atoms": 0.667, "formation_energy_eV_per_atom": -2.341, "structure_is_from": "the Materials Project"}, {"formula": "CsI", "space_group": "Pm-3m", "share_of_atoms": 0.333, "formation_energy_eV_per_atom": -1.802, "structure_is_from": "the Materials Project"}], "energy_above_that_mixture_meV_per_atom": 48}, "notes_on_the_results": {"notes": ["The relaxed crystal is itself among the listed phases, one from OQMD.", "No moments survive from a start with parallel spins.", "The band gap is direct, at Γ."], "on_the_method": {"known_error": "On compounds with a large volume per atom in our tests, it missed measured formation enthalpies by 0.06 eV per atom and volumes by 1.7% on average. Its competing phases and elements may have used any of our builds. Put on one zero, their energies agreed within 0.13 meV per atom in nine of ten, but about one magnetic run in fifty ended in another state."}}, "run_times": {"relaxation_and_ground_state": ["The learned potential PET-MAD, first guess at the structure, which DFT may not use (6 atoms): 11 s on 4 vCPUs (AMD EPYC).", "r²SCAN+rVV10 single point, 2 runs (6 atoms): 7 s (36 k-points) and 11 s (50 k-points, spin-polarised) on 4 vCPUs (Intel Xeon).", "r²SCAN+rVV10 relaxation (6 atoms, 50 k-points, 6 steps): 19 s on 4 vCPUs (Intel Xeon).", "r²SCAN+rVV10 relaxation (6 atoms, 144 k-points, 2 steps): 7 s on 16 vCPUs (Intel Xeon).", "r²SCAN+rVV10 single point with band energies, 2 runs (6 atoms, 50 k-points): 9 s (bands at 3 k-points) and 24 s (bands at 51 k-points) on 4 vCPUs (Intel Xeon).", "r²SCAN+rVV10+SOC single point with band energies (6 atoms, 36 k-points, bands at 8 k-points): 15 s on 4 vCPUs (Intel Xeon).", "r²SCAN+rVV10+SOC single point with band energies (6 atoms, 36 k-points, with a search for the band edges over many further k-points): 10 s on 16 vCPUs (Intel Xeon).", "Together these used 11 vCPU-minutes."]}}